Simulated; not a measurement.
{"formula": "Sr2Au6Ga", "space_group": "Fm-3m", "property": "plasma frequency and Fermi velocity", "method": {"name": "r²SCAN", "program": "The DFT code and BoltzTraP2 26.3.1", "known_error": "In our tests on 28 metals, its plasma frequencies missed the measured ones by 13% in the median and were mostly too high, most of all in the magnets Fe and FeSn, at 1.7 and 2.6 times the measured."}, "notes": ["BoltzTraP2 interpolated the bands from 1661 irreducible k-points. The sums over the Fermi surface are at 300 K, without spin–orbit coupling. The plasma frequency is Drude's, unscreened. All electrons are taken to have one mean free path λ, which isn't calculated. Correlations that make electrons heavier are left out."], "structure": {"cell": {"a": 9.303}, "sites": [["Sr", "8c", 0.25, 0.25, 0.25], ["Au", "24e", 0.2776, 0, 0], ["Ga", "4a", 0, 0, 0]], "relaxed_in": "r²SCAN", "starting_structure": "a calculated one from the Alexandria database"}, "values": {"plasma_frequency_eV": 5.92, "rms_fermi_velocity_1e5_m_per_s": 10.4, "resistivity_times_mean_free_path_1e-16_ohm_m2": 15.2}, "ground_state": {"method": "r²SCAN", "program": "dft", "energy_above_hull_meV_per_atom": 43, "magnetic_order": "none"}, "notes_on_the_results": {"notes": ["On their own k-mesh, these sums have 0.28 states per eV and atom at the Fermi level."]}, "run_times": {"this_property": ["r²SCAN single point with band energies, 3 runs (9 atoms, 6×6×6 k-mesh): from 13 s (bands at 20 k-points) to 26 s (bands at 104 k-points) on 4 vCPUs (AMD EPYC), summing to 57 s.", "r²SCAN single point with band energies, 9 runs (9 atoms, 6×6×6 k-mesh): from 10 s (bands at 249 k-points) to 27 s (bands at 320 k-points) on 16 vCPUs (AMD EPYC), summing to 3.0 min.", "BoltzTraP2, band interpolation and Boltzmann transport, 6 runs (9 atoms, 4 bands): from 8 s (20 irreducible k-points) to 35 s (1,661 irreducible k-points) on 4 vCPUs (AMD EPYC), summing to 79 s.", "Together these used 58 vCPU-minutes."]}}